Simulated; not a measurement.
{"formula": "K2Sn(BO3)2", "space_group": "R-3m", "property": "relaxed structure and formation energy", "method": {"name": "r²SCAN", "program": "dft", "known_error": "On oxides and halides in our tests, it missed measured formation enthalpies by 0.07 eV per atom and volumes by 1% on average. Its competing phases and elements may have used any of our builds. Put on one zero, their energies agreed within 0.13 meV per atom in nine of ten, but about one magnetic run in fifty ended in another state."}, "notes": ["A learned potential took the relaxation's first steps, and DFT finished it. No distortion of lower symmetry was looked for, except any that an order of spins or orbitals brings, so the crystal may be unstable against one.", "The values with spin–orbit coupling rest on a further run, with no atom moved. All the others leave it out.", "The hull is built from a list of measured and predicted phases of these elements, in the same method. Most of those were relaxed by a learned potential and then loosely by DFT, which in a few left the potential's cell as it was.", "Our list of phases has no other structure of this formula, so none was compared.", "The gap in r²SCAN is typically 20 to 30% too narrow, by our tests."], "structure": {"cell": {"a": 5.203, "c": 17.606}, "sites": [["K", "6c", 0, 0, 0.2075], ["Sn", "3a", 0, 0, 0], ["B", "6c", 0, 0, 0.4005], ["O", "18h", 0.1528, 0.8472, 0.596]], "relaxed_in": "r²SCAN", "before_relaxation": {"source": "a calculated one, made by putting other elements into a structure from the Materials Project or the Crystallography Open Database and relaxing it with the learned potential PET-OMat", "space_group": "R-3m", "cell": {"a": 5.255, "c": 18.17}, "sites": [["K", "6c", 0, 0, 0.2074], ["Sn", "3a", 0, 0, 0], ["B", "6c", 0, 0, 0.3991], ["O", "18h", 0.1525, 0.8475, 0.5968]]}}, "values": {"formation_energy_eV_per_atom": -2.299, "energy_above_hull_meV_per_atom": 5, "cohesive_energy_eV_per_atom": 5.43, "band_gap_eV": 3.17, "gap_is_direct": true, "least_direct_gap_eV": 3.17, "density_g_per_cm3": 3.8, "volume_Å3_per_atom": 12.51, "magnetic_order": "none", "formation_energy_with_spin_orbit_eV_per_atom": -2.297, "band_gap_with_spin_orbit_eV": 3.17, "least_direct_gap_with_spin_orbit_eV": 3.17, "dimensions_of_bonding": 3, "is_polar": false, "nearest_neighbours_Å": {"B–O": 1.38, "Sn–O": 2.05, "K–O": 2.78}, "neighbours": {"K": "9 O (6 at 2.78 and 3 at 2.91 Å)", "Sn": "6 O at 2.05 Å [SnO₆ octahedron, angles 87 to 93°]", "B": "3 O at 1.38 Å", "O": "1 B at 1.38 Å, 1 Sn at 2.05 Å (B–O–Sn 140°) and 3 K (2 at 2.78 and 1 at 2.91 Å)"}, "shortest_distances_of_other_pairs_Å": {"K–B": 3.18, "K–K": 3.33, "K–Sn": 3.65}, "lowest_mixture_of_other_formulas": [{"formula": "KBO2", "space_group": "R-3c", "share_of_atoms": 0.727, "formation_energy_eV_per_atom": -2.467, "structure_is_from": "the Materials Project"}, {"formula": "SnO2", "space_group": "P4_2/mnm", "share_of_atoms": 0.273, "formation_energy_eV_per_atom": -1.869, "structure_is_from": "the Materials Project"}], "energy_above_that_mixture_meV_per_atom": 5}, "notes_on_the_results": {"notes": ["Through its 6 O, Sn shares corners with 6 B. Through its 3 O, B shares corners with 3 Sn. That count leaves out K.", "The formation energy is relative to bcc K, grey Sn, α-rhombohedral B and O₂ molecules.", "The relaxed crystal is itself among the listed phases, one from Alexandria.", "No moments survive from a start with parallel spins.", "The band gap is direct, at Γ."]}, "run_times": {"relaxation_and_ground_state": ["The learned potential PET-MAD, first guess at the structure, which DFT may not use (11 atoms): 13 s on 4 vCPUs (Intel Xeon).", "r²SCAN single point, 3 runs (11 atoms): from 5 s (50 k-points) to 9 s (108 k-points, spin-polarised) on 4 vCPUs, summing to 22 s.", "r²SCAN relaxation (11 atoms, 108 k-points, 6 steps): 8 s on 4 vCPUs (AMD EPYC).", "r²SCAN single point with band energies, 2 runs (11 atoms, 108 k-points): 7 s (bands at 13 k-points) and 10 s (bands at 60 k-points) on 4 vCPUs (Intel Xeon).", "r²SCAN+SOC single point with band energies (11 atoms, 50 k-points, bands at 7 k-points): 9 s on 4 vCPUs (AMD EPYC).", "Together these used 4.6 vCPU-minutes."]}}